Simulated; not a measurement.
{"formula": "GdCrCl6", "space_group": "C2", "property": "refractive index and optical absorption", "method": {"name": "r²SCAN+U+rVV10 by independent particles, moved to HSE06's gap, without excitons, local fields, phonons or spin–orbit coupling", "program": "dft", "known_error": "We have no test on magnets, and in our tests on 54 other crystals with direct gaps over 1.2 eV, it missed the refractive index measured below the gap by 3% on average."}, "notes": ["The onsets share the error of HSE06's gap. In our tests on 44 magnetic insulators of 3d metals, HSE06 missed the measured gap, mostly an edge of absorption, by 0.7 eV on average, and was usually too wide.", "Coordinates of k are in the reciprocal axes of the conventional cell.", "The remaining notes are on the crystal's structure and ground state.", "In our tests on five chlorides and bromides, the gap in r²SCAN with a U was up to 1.5 eV too narrow.", "r²SCAN+U+rVV10 can choose the wrong magnetic order, or give one to a crystal that really has none."], "caution": "The crystal's structure or ground state is in some doubt; see the notes after the results.", "values": {"refractive_index_at_long_wavelengths": 1.85, "electronic_permittivity": 3.41, "refractive_index_at_589_nm": 1.89, "refractive_index_at_589_nm_by_polarisation": {"perpendicular to the ab plane": 1.86, "along a": 1.9, "along b": 1.91}, "birefringence_at_long_wavelengths": 0.045, "birefringence_at_589_nm": 0.05, "abbe_number": 28, "onset_of_direct_absorption_at_1_per_μm_eV": 4.28, "onset_above_band_gap_eV": 0.26, "onset_of_direct_absorption_at_10_per_μm_eV": 4.72, "direct_absorption_at_589_nm_per_μm": 0, "efficiency_of_an_ideal_solar_cell_0.5_μm_thick_by_direct_absorption_percent": 0.0}, "structure": {"cell": {"a": 6.455, "b": 11.175, "c": 6.194, "beta": 110.43}, "sites": [["Gd", "2a", 0, 0, 0], ["Cr", "2a", 0, 0.6679, 0], ["Cl", "4c", 0.2203, 0.6685, 0.7661], ["Cl", "4c", 0.2259, 0.8159, 0.2442], ["Cl", "4c", 0.2284, 0.519, 0.241]], "relaxed_in": "r²SCAN+U+rVV10 (U = 1 eV on Cr)", "starting_structure": "a calculated one from the Open Quantum Materials Database"}, "ground_state": {"method": "r²SCAN+U+rVV10", "program": "dft", "energy_above_hull_meV_per_atom": 52, "magnetic_order": "ferrimagnetic", "kind_of_order_is_decided_in_this_method": false}, "notes_on_the_results": {"notes": ["Every transition is moved up by 1.26 eV, which makes the least direct gap 4.17 eV, as in HSE06. The band gap in HSE06 is 4.02 eV, and without phonons nothing is absorbed between the two.", "The transition across r²SCAN+U+rVV10's least direct gap, at the zone-boundary point k = (0, 1, 0.5), is forbidden or nearly so: its Kane energy 2|p|²/m is under 0.01 eV. The first transition at that point whose mean Kane energy is 1 eV or more lies 2.36 eV higher.", "The polarisations' onsets lie close together: their spread, from where one reaches 1 per μm to where all do, is 0.08 eV.", "Up to 11 eV, the mean ε₂, smoothed by 0.1 eV, has peaks of 3.9 at 6.7 eV, 2.3 at 7.8 eV and 3.1 at 10.5 eV.", "In a magnet one shift for all transitions is crude, and those within an ion's own shell, which colour many such crystals, are missing. Local fields would lower the index and the absorption most for light polarised perpendicular to its layers. In our tests on four layered semiconductors, that index less the one within the layers was 0.2 to 0.6 too high, so a large birefringence may be half the real one, and a small one many times too small or of the wrong sign. r²SCAN+U+rVV10 misplaces the f levels of Gd, so the transitions from or to them are unreliable.", "The remaining notes are on the crystal's structure and ground state.", "The magnetic order is undecided, since the lowest states are too close to rank with confidence.", "The gap depends on the order: in r²SCAN+U+rVV10 and on the same k-points, another state, with opposed spins and no net moment, has a gap that is 0.25 eV wider."]}, "run_times": {"this_property": ["HSE06 single point with band energies (8 atoms, 36 k-points, bands at 7 k-points, spin-polarised): 40 s on 16 vCPUs (Intel Xeon).", "r²SCAN+U+rVV10 single point with independent-particle optics (8 atoms, 192 k-points, 95 bands, k·p interpolation between the k-points, spin-polarised): 90 s on 16 vCPUs (Intel Xeon).", "r²SCAN+U+rVV10 single point with independent-particle optics (8 atoms, 192 k-points, 1 k-point for the optics, 34 empty bands, spin-polarised): 72 s on 16 vCPUs (Intel Xeon).", "Together these used 54 vCPU-minutes."]}}